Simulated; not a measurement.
{"formula": "C6H7ClO3", "space_group": "Pnma", "property": "orbital make-up of the electronic states", "method": {"name": "r²SCAN+rVV10, with Löwdin's projections of the states", "program": "our DFT code", "known_error": "In our tests on 61 crystals, our DFT code and VASP agreed within 0.05 eV on a centre and 1 point on a share nine times in ten, but another choice of orbitals often changes a share by 10 to 60% of itself, and typically moves a centre by 0.1 eV, or by 0.3 for an early metal's d and 0.7 for a metal's p."}, "notes": ["Our DFT code projects the states on free atoms' orbitals, made orthogonal by Löwdin's method, and our own script averages over energy, so counts and shares are approximate.", "A shell's centre is the mean energy of the middle 80% of its filled states, over all its element's atoms, and its marks are the means around their 10% and 90% points. Its count includes its share of the bonds, so a formally empty shell has one too.", "What a shell has below the lowest energy that is counted, as in the 2s bands of N, O and F, is left out, so its count can be short.", "Energies are from the valence-band top, and states are counted down to −12 eV. A shell may have gaps between its marks, so its centre is a mean and needn't be a level. Weight in a distant band can pull a mark far out, and the centre too.", "The shares of the highest filled and the lowest empty state are means over any states that are degenerate with them. Those within 0.3 eV can differ, since a flatter band nearby can outweigh that state.", "The rest of the states lies in shells that aren't named, such as most elements' outer s, or in no orbital, as between the atoms.", "The remaining notes are on the crystal's structure and ground state.", "In a crystal of molecules, the gap in r²SCAN+rVV10 was typically 35 to 45% narrower than by G₀W₀ in our tests."], "structure": {"cell": {"a": 9.607, "b": 6.361, "c": 11.071}, "sites": [["C", "4c", 0.0681, 0.25, 0.0417], ["C", "4c", 0.1095, 0.25, 0.2664], ["C", "4c", 0.1255, 0.25, 0.9243], ["C", "4c", 0.1564, 0.25, 0.1397], ["C", "4c", 0.2709, 0.25, 0.9126], ["C", "4c", 0.35, 0.25, 0.0141], ["H", "4c", 0.0912, 0.25, 0.7529], ["H", "4c", 0.1981, 0.25, 0.3275], ["H", "4c", 0.3191, 0.25, 0.8241], ["H", "4c", 0.3743, 0.25, 0.5117], ["H", "4c", 0.4627, 0.25, 0.0147], ["H", "8d", 0.0443, 0.1122, 0.2834], ["O", "4c", 0.0385, 0.25, 0.833], ["O", "4c", 0.2941, 0.25, 0.1237], ["O", "4c", 0.4308, 0.25, 0.437], ["Cl", "4c", 0.1831, 0.25, 0.6033]], "relaxed_in": "r²SCAN+rVV10", "starting_structure": "a measured one from the Crystallography Open Database"}, "values": {"filled_shells": {"C 2p": {"electrons_per_atom": 2.5, "centre_eV": -5.35, "lower_mark_eV": -9.4, "upper_mark_eV": -1.2}, "H 1s": {"electrons_per_atom": 0.6, "centre_eV": -5.75, "lower_mark_eV": -9.8, "upper_mark_eV": -3.4}, "O 2p": {"electrons_per_atom": 4.3, "centre_eV": -5.25, "lower_mark_eV": -9.4, "upper_mark_eV": -1.7}, "Cl 3p": {"electrons_per_atom": 5.7, "centre_eV": -0.87, "lower_mark_eV": -1.7, "upper_mark_eV": -0.6}}, "shares_within_0.3_eV_of_the_valence_band_top_percent": {"C 2p": 46, "O 2p": 35, "Cl 3p": 14, "H 1s": 3, "the rest": 2}, "shares_within_0.3_eV_of_the_conduction_band_bottom_percent": {"C 2p": 70, "O 2p": 24, "H 1s": 3, "the rest": 3}, "shares_of_the_highest_filled_state_percent": {"C 2p": 39, "O 2p": 36, "Cl 3p": 20, "H 1s": 3, "the rest": 1}, "shares_of_the_lowest_empty_state_percent": {"C 2p": 70, "O 2p": 23, "H 1s": 2, "Cl 3p": 1, "the rest": 4}}, "ground_state": {"method": "r²SCAN+rVV10", "program": "our DFT code", "energy_above_hull_meV_per_atom": 224, "magnetic_order": "none"}, "notes_on_the_results": {"notes": ["The remaining notes are on the crystal's structure and ground state.", "Its volume ends 5% smaller than in the measured structure from which it began. The calculation leaves out thermal and zero-point expansion."]}, "run_times": {"this_property": ["Our DFT code, r²SCAN+rVV10 single point with density of states (68 atoms, 36 k-points, 270-point k-mesh for the density of states): 79 s on 16 vCPUs (AMD EPYC)."]}}